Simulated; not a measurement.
{"formula": "Pd2Cu8Zn", "space_group": "P-1", "property": "orbital make-up of the electronic states", "method": {"name": "r²SCAN, with Löwdin's projections of the states", "program": "our DFT code", "known_error": "In our tests on 61 crystals, our DFT code and VASP agreed within 0.05 eV on a centre and 1 point on a share nine times in ten, but another choice of orbitals often changes a share by 10 to 60% of itself, and typically moves a centre by 0.1 eV, or by 0.3 for an early metal's d and 0.7 for a metal's p."}, "notes": ["Our DFT code projects the states on free atoms' orbitals, made orthogonal by Löwdin's method, and our own script averages over energy, so counts and shares are approximate.", "A shell's centre is the mean energy of the middle 80% of its filled states, over all its element's atoms, and its marks are the means around their 10% and 90% points. Its count includes its share of the bonds, so a formally empty shell has one too.", "In our tests against measurement (in arXiv:1505.05245 and arXiv:2007.11150), r²SCAN put the d states of Zn and Cd 1.6 to 3.2 eV too high.", "Energies are from the Fermi level, and states are counted down to −12 eV, or −17 for Zn 3d. A shell may have gaps between its marks, so its centre is a mean and needn't be a level. Weight in a distant band can pull a mark far out, and the centre too.", "Densities of states are of both spins, and are converged to about 5%, except beside narrow peaks and in dips. Those at the Fermi level are averaged over about 0.1 eV, so beside a steep edge they take in its tail."], "caution": "Some of these results are doubtful; see the notes after them.", "values": {"filled_shells": {"Pd 4d": {"electrons_per_atom": 9.5, "centre_eV": -3.16, "lower_mark_eV": -5.1, "upper_mark_eV": -1.2}, "Cu 3d": {"electrons_per_atom": 9.8, "centre_eV": -2.89, "lower_mark_eV": -4.4, "upper_mark_eV": -1.6}, "Zn 3d": {"electrons_per_atom": 10.0, "centre_eV": -7.63, "lower_mark_eV": -7.7, "upper_mark_eV": -7.0}}, "states_at_the_fermi_level_per_eV_per_atom": 0.3, "mean_states_per_eV_per_atom_in_ranges_from_the_fermi_level": {"−1.5 to 0 eV": 0.63, "−0.3 to 0 eV": 0.31, "0 to 0.3 eV": 0.3, "0 to 1.5 eV": 0.28}, "shares_at_the_fermi_level_percent": {"Cu 3d": 24, "Pd 4d": 16, "the rest": 60}, "states_at_the_fermi_level_per_eV_per_atom_of_its_element": {"Pd 4d": 0.26, "Cu 3d": 0.1, "Zn 3d": 0.008}}, "structure": {"cell": {"a": 4.494, "b": 5.803, "c": 5.769, "alpha": 107.28, "beta": 104.84, "gamma": 97.66}, "sites": [["Pd", "2i", 0.0989, 0.812, 0.3598], ["Cu", "2i", 0.1862, 0.6389, 0.7342], ["Cu", "2i", 0.2839, 0.4549, 0.093], ["Cu", "2i", 0.3602, 0.2821, 0.4514], ["Cu", "2i", 0.4529, 0.0904, 0.8236], ["Zn", "1a", 0, 0, 0]], "relaxed_in": "r²SCAN", "starting_structure": "a calculated one from the Alexandria database"}, "ground_state": {"method": "r²SCAN", "program": "our DFT code", "energy_above_hull_meV_per_atom": 54, "magnetic_order": "none"}, "notes_on_the_results": {"notes": ["Within 1.5 eV of the Fermi level the density of states, per eV and atom and averaged over about 0.1 eV, is highest (2.01) at the lower end of that range. Within 1.5 eV of the Fermi level it is lowest (0.25) at +1.45 eV.", "The rest of the states lies in shells that aren't named, such as most elements' outer s, or in no orbital, as between the atoms. At the Fermi level it is so large that the named shells are a poor description. Most metals' empty p shells aren't projected on, so their neighbours' counts and shares take in part of that weight."]}, "run_times": {"this_property": ["Our DFT code, r²SCAN single point with density of states (11 atoms, 441 k-points, 2,496-point k-mesh for the density of states): 2.5 min on 16 vCPUs (Intel Xeon)."]}}